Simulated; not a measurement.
{"formula": "Ag2Sb", "space_group": "C2/m", "property": "plasma frequency and Fermi velocity", "method": {"name": "r²SCAN", "program": "The DFT code and BoltzTraP2 26.3.1", "known_error": "In our tests on 28 metals, its plasma frequencies missed the measured ones by 13% in the median and were mostly too high, most of all in the magnets Fe and FeSn, at 1.7 and 2.6 times the measured."}, "notes": ["BoltzTraP2 interpolated the bands from 3634 irreducible k-points. The sums over the Fermi surface are at 300 K, without spin–orbit coupling. The plasma frequency is Drude's, unscreened. All electrons are taken to have one mean free path λ, which isn't calculated. Correlations that make electrons heavier are left out."], "structure": {"cell": {"a": 11.309, "b": 3.112, "c": 7.609, "beta": 112.43}, "sites": [["Ag", "4i", 0.0536, 0, 0.2793], ["Ag", "4i", 0.3657, 0, 0.9798], ["Sb", "4i", 0.332, 0, 0.3373]], "relaxed_in": "r²SCAN", "starting_structure": "a calculated one from the Alexandria database"}, "values": {"plasma_frequency_eV": 5.8, "rms_fermi_velocity_1e5_m_per_s": 9.08, "resistivity_times_mean_free_path_1e-16_ohm_m2": 14.5, "lowest_plasma_frequency_eV": 4.41, "highest_plasma_frequency_eV": 7.26, "resistivity_times_mean_free_path_along_best_axis_1e-16_ohm_m2": 9.97, "resistivity_times_mean_free_path_along_worst_axis_1e-16_ohm_m2": 22.6}, "ground_state": {"method": "r²SCAN", "program": "dft", "energy_above_hull_meV_per_atom": 102, "magnetic_order": "none"}, "notes_on_the_results": {"notes": ["The plasma frequency is 7.26 eV along b, 5.36 at 7° from the normal to the bc plane and 4.41 at 7° from c, with a root mean square of 5.80. On their own k-mesh, these sums have 0.32 states per eV and atom at the Fermi level.", "The resistivity times λ is 9.97 × 10⁻¹⁶ Ω m² along b, 16.0 at 4° from the normal to the bc plane and 22.6 at 4° from c, with a harmonic mean of 14.5.", "The remaining notes are on the crystal's structure and ground state.", "Another structure of this formula, one built by analogy in space group P4/nmm, lies 44 meV per atom below the crystal."]}, "run_times": {"this_property": ["r²SCAN single point with band energies, 9 runs (6 atoms, 400 k-points): from 8 s (bands at 514 k-points) to 20 s (bands at 1,265 k-points) on 16 vCPUs (AMD EPYC), summing to 2.1 min.", "BoltzTraP2, band interpolation and Boltzmann transport, 3 runs (6 atoms, 4 bands): from 6 s (205 irreducible k-points) to 12 s (1,265 irreducible k-points) on 4 vCPUs (AMD EPYC), summing to 28 s.", "BoltzTraP2, band interpolation and Boltzmann transport (6 atoms, 4 bands, 3,634 irreducible k-points): 35 s on 32 vCPUs (Intel Xeon).", "Together these used 54 vCPU-minutes."]}}